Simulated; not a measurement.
{"formula": "Sb2TeSe2", "space_group": "R-3m", "property": "surface energy and band edges", "of": {"face": "(0 1 -1 8)", "termination": "Se, with Sb at 0.18 Å beneath it as cut"}, "method": {"name": "r²SCAN+rVV10 on a slab, with HSE06 for the band edges that are marked so", "program": "dft", "known_error": "In our tests on ten faces, ionisation energies were on average 0.4 eV off in HSE06 and 0.8 in r²SCAN, and up to 1.1 and 1.7 too low (MgO), and seven faces' affinities 0.3 and 0.4 eV off on average, and up to 0.9 and 1.2; the surface energy is untested."}, "notes": ["The band edges are the crystal's own, and leave out the face's states in the gap.", "Layers, chains or molecules can stay where the learned potential left them, with forces under the limit, so the outer atoms' moves are unsure.", "The cut breaks 3.5 Sb–Se (2.81 Å) and 3.5 Sb–Te (3.15 Å) bonds per nm², for the two new faces together.", "The slab is bare and stoichiometric. A learned potential (PET-OMat) chose its cut and starting positions, from which r²SCAN+rVV10 relaxed it, with its middle held. A reconstruction may have been missed.", "The remaining notes are on the crystal's structure and ground state.", "The ground state's two gaps alone don't show whether spin–orbit coupling has inverted the bands.", "Without spin–orbit coupling, a narrow gap in r²SCAN+rVV10 of a compound of Sb, Te, Hg or Tl can be too wide as well as too narrow.", "With spin–orbit coupling a gap in r²SCAN+rVV10 is usually too narrow, unless the bands are inverted, so it needn't be nearer the real one than the gap without."], "caution": "Some of these results are doubtful; see the notes after them.", "structure": {"cell": {"a": 4.117, "c": 29.586}, "sites": [["Sb", "6c", 0, 0, 0.403], ["Te", "3a", 0, 0, 0], ["Se", "6c", 0, 0, 0.2131]], "relaxed_in": "r²SCAN+rVV10", "starting_structure": "a calculated one from the Materials Project", "slab": {"atoms": 40, "thickness_A": 20.5, "surface_cell": {"a": 4.12, "b": 13.7, "gamma": 90.0}}}, "values": {"surface_energy_J_per_m2": 0.27, "ionisation_energy_eV": 4.81, "electron_affinity_eV": 4.31, "ionisation_energy_hse06_eV": 4.89, "electron_affinity_hse06_eV": 4.16, "gap_at_face_eV": 0.4, "filled_surface_states_above_valence_top_eV": 0.1, "tensile_surface_stress_averaged_over_directions_N_per_m": 0.2, "outer_atoms_move_out_from_slab_middle_A": {"Se": -0.1}}, "ground_state": {"method": "r²SCAN+rVV10", "program": "dft", "energy_above_hull_meV_per_atom": 47, "magnetic_order": "none"}, "notes_on_the_results": {"notes": ["The values leave out spin–orbit coupling, which takes the crystal's gap from 0.51 to 0.35 eV, and can move both band edges. If it inverts the bands, the real face may have states that cross the gap.", "The remaining notes are on the crystal's structure and ground state.", "Another structure of this formula, one from the Materials Project in space group R3m, lies 38 meV per atom below the crystal."]}, "run_times": {"this_property": ["The learned potential PET-OMat, first guess at the structure, which DFT may not use (5 atoms): 12 s on 4 vCPUs (Intel Xeon).", "The learned potential PET-OMat, screening and relaxations of candidate slabs, 3 runs (at most 128 atoms): from 37 s (1 face) to 2.4 min (14 faces) on 16 vCPUs (AMD EPYC), summing to 3.9 min.", "r²SCAN+rVV10 relaxation in a fixed cell (10 atoms, 36 k-points, cell with vacuum, 5 steps): 80 s on 4 vCPUs (AMD EPYC).", "r²SCAN+rVV10 relaxation in a fixed cell, 5 runs (cell with vacuum): from 27 s (15 atoms, 36 k-points, 2 steps) to 9.1 min (40 atoms, 12 k-points, 6 steps) on 16 vCPUs (AMD EPYC), summing to 31 min.", "r²SCAN+rVV10 single point, 6 runs: from 13 s (5 atoms, 196 k-points) to 25 s (15 atoms, 49 k-points, cell with vacuum) on 4 vCPUs (AMD EPYC), summing to 1.8 min.", "r²SCAN+rVV10 single point, 6 runs (cell with vacuum): from 38 s (25 atoms, 8 k-points) to 93 s (40 atoms, 21 k-points) on 16 vCPUs (AMD EPYC), summing to 6.3 min.", "r²SCAN+rVV10 single point with band energies, 3 runs (cell with vacuum): from 20 s (15 atoms, 49 k-points, bands at 16 k-points) to 2.9 min (35 atoms, 21 k-points, bands at 26 k-points) on 16 vCPUs (AMD EPYC), summing to 5.7 min.", "r²SCAN+rVV10 single point with band energies, 2 runs (5 atoms, bands at 1 k-point): 10 s (144 k-points) and 11 s (121 k-points) on 4 vCPUs (AMD EPYC).", "HSE06 single point with band energies (5 atoms, 121 k-points, bands at 7 k-points): 2.3 min on 16 vCPUs (AMD EPYC).", "HSE06 single point, 3 runs (cell with vacuum): from 28 s (10 atoms, 16 k-points) to 2.0 h (30 atoms, 8 k-points) on 16 vCPUs (AMD EPYC), summing to 2.3 h.", "Together these used 50 vCPU-hours.", "These runs were for 3 cuts of its faces together."]}}